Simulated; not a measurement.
{"formula": "Ni5Rh6Ir", "space_group": "Cmmm", "property": "plasma frequency and Fermi velocity", "method": {"name": "r²SCAN", "program": "The DFT code and BoltzTraP2 26.3.1", "known_error": "In our tests on 28 metals, its plasma frequencies missed the measured ones by 13% in the median and were mostly too high, most of all in the magnets Fe and FeSn, at 1.7 and 2.6 times the measured."}, "notes": ["BoltzTraP2 interpolated the bands from 4354 irreducible k-points. The sums over the Fermi surface are at 300 K, without spin–orbit coupling. The plasma frequency is Drude's, unscreened. All electrons are taken to have one mean free path λ, which isn't calculated. Correlations that make electrons heavier are left out.", "These are the figures of the magnetic order that is given, and can change much with that order.", "The remaining notes are on the crystal's structure and ground state.", "r²SCAN can give a metal moments that are too large, or that the real one lacks, and can choose the wrong order."], "values": {"plasma_frequency_eV": 4.8, "rms_fermi_velocity_1e5_m_per_s": 3.16, "resistivity_times_mean_free_path_1e-16_ohm_m2": 7.49, "lowest_plasma_frequency_eV": 4.52, "highest_plasma_frequency_eV": 5.06, "resistivity_times_mean_free_path_along_best_axis_1e-16_ohm_m2": 6.83, "resistivity_times_mean_free_path_along_worst_axis_1e-16_ohm_m2": 8.07, "spin_polarisation_of_current_percent": -14}, "structure": {"cell": {"a": 3.72, "b": 11.178, "c": 7.309}, "sites": [["Ni", "2a", 0, 0, 0], ["Ni", "4i", 0, 0.3353, 0], ["Ni", "4j", 0, 0.3331, 0.5], ["Rh", "4l", 0, 0.5, 0.2462], ["Rh", "8n", 0, 0.1683, 0.2472], ["Ir", "2d", 0, 0, 0.5]], "relaxed_in": "r²SCAN", "starting_structure": "a calculated one from the Alexandria database"}, "ground_state": {"method": "r²SCAN", "program": "dft", "energy_above_hull_meV_per_atom": 43, "magnetic_order": "ferromagnetic"}, "notes_on_the_results": {"notes": ["The plasma frequency is 5.06 eV along a, 4.81 along b and 4.52 along c, with a root mean square of 4.80.", "The resistivity times λ is 6.83 × 10⁻¹⁶ Ω m² along a, 7.68 along b and 8.07 along c, with a harmonic mean of 7.49.", "The mean plasma frequency is 3.15 eV for the majority spin and 3.62 eV for the minority spin, which add in squares. In these sums the two spins have 0.45 and 0.67 states per eV and atom, with root-mean-square velocities of 3.29 and 3.07 × 10⁵ m/s. With one relaxation time, the current's spin polarisation is 14%, in favour of the minority spin."]}, "run_times": {"this_property": ["r²SCAN single point with band energies, 27 runs (12 atoms, 800 k-points, spin-polarised): from 31 s (bands at 314 k-points) to 83 s (bands at 313 k-points) on 16 vCPUs (Intel Xeon), summing to 23 min.", "BoltzTraP2, band interpolation and Boltzmann transport, 4 runs (12 atoms): from 5 s (28 bands, 102 irreducible k-points) to 18 s (28 bands, 1,567 irreducible k-points) on 4 vCPUs (AMD EPYC), summing to 36 s.", "BoltzTraP2, band interpolation and Boltzmann transport (12 atoms, 28 bands, 4,354 irreducible k-points): 74 s on 32 vCPUs (Intel Xeon).", "Together these used 6.9 vCPU-hours."]}}